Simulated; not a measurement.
{"fragment": "SiF2", "formula": "SiF2", "face": "TaSi₂(10-12)", "about": "Part of a network of reactions for the thermal atomic layer deposition of TaSi2 on itself. The slab was cut from the crystal at rev-vdW-DF2's lattice (a = 4.800, c = 6.586 Å), and is 7.6 Å thick, with its lowest 52% of atoms held and Si outermost. In rev-vdW-DF2 it had the lowest surface energy of 24 endings of 6 low-index faces that aren't polar, each in its smallest cell, at chemical potentials midway between those of the film's equilibria with its two neighbouring solids. In rev-vdW-DF2's tests of this slab with Cl, CO and an adatom, a finer k-mesh than the energies' moved an energy of adsorption by up to 0.009 eV (0.6%), a wider cell (where the site was the same) by 0.01 eV (0.7%), and more held layers by 0.06 eV (3.8%), where the percentages are of those energies' mean size.", "method": "Plane-wave PAW DFT. rev-vdW-DF2 made the structures and vibrations, from starts that learned potentials proposed, and r²SCAN+rVV10, optB88-vdW and RPBE are single points on those structures. optB88-vdW is close kin to rev-vdW-DF2, so their agreement shows little, and RPBE has no dispersion, so it binds large fragments too weakly. A star marks what is adsorbed. Each fragment is alone in its cell on a clean face, where a film that grows is crowded and rough. Energies are electronic, with no zero-point energy unless they say so. The slab is Ta27Si60, with its lowest 45 atoms held, in a cell of 1.53 nm² by 22.5 Å, with a dipole correction. Its k-mesh is 2×2 shifted for structures and 3×3 shifted for energies, which are extrapolated from a Gaussian smearing of 0.2 eV. Each energy had a search for lower electronic states. rev-vdW-DF2's also tested for a magnet, and the other methods have spin only where it found one. Free molecules and solids were relaxed in rev-vdW-DF2 too, in cells and meshes of their own, and each method has one cutoff for them and the slab. Atoms count as bonded within 1.22 times the sum of their covalent radii plus 0.1 Å, and hollows of different stacking aren't told apart. Wavenumbers are with the slab held still, so by the reduced mass the stretch of a bond to one of its atoms is too low, by up to about half where that atom is much the lighter.", "search": "The learned potential PET-MAD relaxed 112 starts, which were made by docking it at random sites. It then tried 64 changes to the lowest. Another learned potential relaxed 144 more starts. DFT relaxed 5 of the proposed structures.", "known_errors": ["Against 9 binding energies of H, O and small molecules on Ru, Rh and Ir, derived from measurements, the mean absolute error was 0.33 eV (29% of the mean size) in rev-vdW-DF2, 0.49 (43%) in r²SCAN+rVV10, 0.33 (29%) in optB88-vdW and 0.29 (25%) in RPBE. In rev-vdW-DF2, all of them were too strong. RPBE's error is mostly that of NH₃ and two alkanes, which it binds too weakly or not at all. In rev-vdW-DF2, 7 differences between them of over 0.2 eV (0.61 on average) were 25% off, and 100% had the right sign. So rev-vdW-DF2 missed our pass mark (0.2 eV and 25%, with differences under 50% off and 85% right in sign). Trends between faces are barely tested. No measured case had a halogen, a precursor or a large ligand, or was on Mo or a compound.", "A random 75 early fragments were searched again, about three times as hard and from another seed. In rev-vdW-DF2 that found a state over 0.1 eV lower (3% of a mean formation energy) in 6 of them, by at most 0.8 eV. The larger ones among them had had about 50 to 65 starts on PET-MAD, where later ones have 112."], "first_starts_that_became_something_else_on_PET-MAD": {"SiF* + F*": 5, "2 F* + Si*": 1}, "adsorption_energy_eV": {"reaction": "SiF2(g) → SiF2*", "rev-vdW-DF2": -1.74, "r²SCAN+rVV10": -2.11, "optB88-vdW": -1.7, "RPBE": -1.31, "range": "0.80 eV, 47% of their mean size (0.41 eV without RPBE)", "signs": "agree"}, "formation_energy_eV": {"reaction": "2 HF(g) + SiH4(g) → SiF2* + 3 H2(g)", "rev-vdW-DF2": -2.83, "r²SCAN+rVV10": -2.96, "optB88-vdW": -2.89, "RPBE": -2.2, "range": "0.76 eV, 28% of their mean size (0.13 eV without RPBE)", "signs": "agree"}, "desorption": {"about": "Whole, by detailed balance with an ideal gas, assuming that every collision sticks with no barrier, on 15 sites a nm². It may react sooner. The adsorbate's atoms vibrate harmonically on a rigid slab, with imaginary modes and those under 50 cm⁻¹ raised to that, which understates the entropy of what is loosely bound.", "°C": [200, 300, 400], "rev-vdW-DF2_zero_point_change_on_adsorbing_eV": 0.05, "free_energy_of_adsorption_at_10_Pa_eV": {"rev-vdW-DF2": [-0.48, -0.24, 0.01], "r²SCAN+rVV10": [-0.85, -0.61, -0.36], "optB88-vdW": [-0.44, -0.2, 0.04], "RPBE": [-0.06, 0.19, 0.43]}, "log10_rate_constant_per_s": {"rev-vdW-DF2": [-1.1, 1.9, 4.0], "r²SCAN+rVV10": [-5.1, -1.4, 1.2], "optB88-vdW": [-0.7, 2.2, 4.3], "RPBE": [3.4, 5.6, 7.2], "range": [8.5, 7.0, 6.0], "range_without_RPBE": [4.4, 3.6, 3.1]}}, "in_rev-vdW-DF2": {"bonded": "Si to 1 Si and 1 Ta", "bonds_to_the_slab_Å": {"Si2–Ta(s)": [2.5], "Si2–Si(s)": [2.67]}, "own_bonds_Å": {"F1–Si2": 1.61, "Si2–F3": 1.61}, "bader_charge_e": -0.17, "bader_charges_e": {"F1": -0.85, "Si2": 1.55, "F3": -0.86}, "work_function_eV": {"clean": 4.94, "with_it": 5.08}, "d_band_centre_of_the_bonded_atoms_when_clean_eV": 0.62, "largest_move_of_a_slab_atom_Å": 0.11, "wavenumbers_cm-1": "34 59 78 161 190 223 363 824 855", "poses_and_their_eV_above_it_on_the_structures_mesh": [["Si to 1 Si and 1 Ta", 0.0], ["Si to 1 Si and 1 Ta", 0.02], ["Si to 2 Si and 2 Ta; F to 1 Ta", 0.19]], "structure_Å": "F1 0.00 0.00 2.78; Si2 -0.31 1.10 1.65; F3 -1.11 2.22 2.48; Ta(s) 0.40 1.10 -0.75; Si(s) -1.99 -0.12 -0.03"}, "run_times": ["a search for a fragment's poses with the learned potential PET-MAD (90 atoms): 402 s on 16 vCPUs (AMD EPYC).", "relaxations with a learned potential, and not DFT (90 atoms): 24 s on one shared H100.", "rev-vdW-DF2 relaxation of a slab, 6 runs (87 to 90 atoms): 36 to 161 s each on 16 vCPUs (AMD EPYC).", "rev-vdW-DF2 single point on a slab, with a search for lower electronic states, 3 runs (87 to 90 atoms): 24 to 292 s each on 16 vCPUs (AMD EPYC).", "r²SCAN+rVV10 single point on a slab, with a search for lower electronic states, 2 runs (87 to 90 atoms): 109 to 216 s each on 16 vCPUs (AMD EPYC).", "optB88-vdW single point on a slab, with a search for lower electronic states, 2 runs (87 to 90 atoms): 45 to 65 s each on 16 vCPUs (AMD EPYC).", "RPBE single point on a slab, with a search for lower electronic states, 2 runs (87 to 90 atoms): 39 to 57 s each on 16 vCPUs (AMD EPYC).", "rev-vdW-DF2 force constants of an adsorbate by finite differences in the DFT code (90 atoms): 338 s on 16 vCPUs (AMD EPYC)."]}